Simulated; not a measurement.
{"formula": "Ca2CoTiO6", "space_group": "P2_1/c", "property": "band gap", "method": {"name": "HSE06, without phonons or spin–orbit coupling", "program": "dft", "known_error": "In our tests on 44 magnetic insulators of 3d metals, HSE06 missed the measured gap, mostly an edge of absorption, by 0.7 eV on average, and was usually too wide."}, "notes": ["Whether the gap is direct is judged in the zone of the magnetic cell, which is twice as large as the crystal's primitive cell and folds its bands.", "The remaining notes are on the crystal's structure and ground state.", "r²SCAN+U can choose the wrong magnetic order, or give one to a crystal that really has none."], "values": {"band_gap_eV": 2.44, "gap_type": "direct", "least_direct_gap_eV": 2.44, "sizes_of_the_largest_moments_within_atomic_spheres_μB": {"Co": 0.97}}, "structure": {"cell": {"a": 5.293, "b": 5.324, "c": 9.16, "beta": 125.18}, "sites": [["Ca", "4e", 0.2424, 0.036, 0.7494], ["Co", "2a", 0, 0, 0], ["Ti", "2d", 0.5, 0, 0.5], ["O", "4e", 0.1721, 0.2181, 0.4645], ["O", "4e", 0.2468, 0.7096, 0.4644], ["O", "4e", 0.3132, 0.0124, 0.2449]], "relaxed_in": "r²SCAN+U (U = 2.3 eV on Co and 1.4 eV on Ti)", "starting_structure": "a calculated one from the Alexandria database"}, "ground_state": {"method": "r²SCAN+U", "program": "dft", "energy_above_hull_meV_per_atom": 53, "band_gap_eV": 1.45, "magnetic_order": "antiferromagnetic"}, "run_times": {"this_property": ["HSE06 single point with band energies (40 atoms, 16 k-points, bands at 4 k-points, spin-polarised): 4.5 min on 16 vCPUs (AMD EPYC)."]}}